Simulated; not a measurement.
{"material": "amorphous SiO₂/largely crystalline HfO₂ with an oxide layer of 75% Ti and 25% Dy", "family": "dipole layers between amorphous silica and largely crystalline hafnia", "design": {"dopant": "Dy", "codopant": "Ti", "share": 75}, "added_cations_1e14_per_cm2": {"Dy": 1.81, "Ti": 5.44}, "method": "Learned potentials made this structure. NEP89 quenched the two films, and PET-MAD relaxed them, and then, with every mass set to 25 u, melted the middle of the stack at 5000 K, held it at 3200 K for 4.5 ps, cooled it to 1400 K in 9 ps and then to 100 K, and relaxed it. r²SCAN in our DFT code at 500 eV (PAW, Γ point, dipole correction) then relaxed it for up to 12 steps, towards 0.12 eV/Å. Atoms tagged 0 stayed where the potentials put them, and those tagged 2 moved as one body. The undoped stacks' and crystalline oxides' values were calculated beforehand in our DFT code, with the same PAW files. A threshold shift is the vacuum step of a blank, which is the same stack with a layer of HfO₂, less this stack's. The learned potential is poor for open 4f shells, so it melted Y in place of Dy, and only the DFT relaxation tells the two apart. There Dy is trivalent, with its 4f electrons held in the core, so their levels are left out of the gap.", "check_against_measurements": "This method missed its check: for six elements, differences between mean shifts were 0.32 V off, where 0.25 was allowed and predicting no change gives 0.44. That supports a large change's direction, and not its size. The other quantities are unchecked. Measured with Dy alone, in other stacks: about −0.25 V from a 1 nm cap, of which an unknown share reached the interface (Van Elshocht et al., Journal of Vacuum Science and Technology B 27, 209, 2009). Measured with Ti alone, in other stacks: about +0.25 V for 1 nm of its oxide (Maeng et al., Applied Physics Letters 96, 082905, 2010).", "limits": "There is no silicon channel, gate metal or fixed charge, and the layer was put at the interface by hand. The potentials have no explicit long-range electrostatics. PET-MAD's energies favour large dipoles more than r²SCAN's do, so it probably exaggerates differences between layers. The slab's free faces can set its gap. The melt's height is fixed by an assumed volume for each oxide, which the added thickness mostly repeats.", "note": "This is one small glass. Its step scatters from glass to glass by 0.6 to 1.2 V, depending on the layer, so only the mean of many is a prediction. A state's shares are as our DFT code divides it among the atoms, and another division would give other shares.", "caution": "Some of these results are doubtful; see the notes after them.", "zero_of_the_shifts": "The blank only adds HfO₂ to HfO₂, which should shift nothing, yet its vacuum step lies 0.26 ± 0.05 V from that of the stack with no layer, for an unknown cause. So the zero of these shifts is unsure by about that much, and those from the blank were mostly more negative than the measured ones. This layer's mean shift is negative from the blank and positive from the stack with no layer, so the calculation doesn't show which way it moves a threshold.", "threshold_shift_of_all_cells_V": {"mean": -0.011, "standard_error": 0.064, "cells": 127, "mean_from_the_stack_with_no_layer": 0.257}, "r2SCAN": {"vacuum_step_hafnia_less_silica_eV": -1.706, "slab_gap_eV": 3.674, "highest_filled_state_shares": {"O": 0.95, "Si": 0.0, "Hf": 0.02, "Ti": 0.03, "Dy": 0.0}, "lowest_empty_state_shares": {"O": 0.21, "Si": 0.0, "Hf": 0.04, "Ti": 0.73, "Dy": 0.01}, "threshold_shift_V": 0.69, "largest_force_left_eV_per_angstrom": 0.067, "dopants": {"Dy": {"effective_coordination_number": 5.96, "oxygen_bond_angstrom": 2.325, "share_of_its_oxygens_on_Si": 0.2, "share_of_its_oxygens_on_Hf": 0.6}, "Ti": {"effective_coordination_number": 4.26, "oxygen_bond_angstrom": 1.859, "share_of_its_oxygens_on_Si": 0.1, "share_of_its_oxygens_on_Hf": 0.6}}, "Si_O_Si_bridges": 46, "oxygens_on_one_Si": 4, "O_O_bonds": 0}, "structure_from_the_learned_potentials": {"cell_angstrom": [10.5, 10.5, 29.0], "elements": "O Si O O O Si Si Si Si O O Si O O O O Si O O O O O O Si O Si O O O O O Si O O O O Si O O Si O O Si O Si Si O O O Si Si Si Si O Si Si O Si O O O Si Si O O O O O O O O O O Hf O O O Hf Hf Hf O O O Hf O O O O Hf Hf Hf Hf O Hf Hf O O O O O Hf Hf O O O Hf Hf Hf O O O O O O O Hf O O O O O O O Hf O O Hf Hf Hf O O Hf O O O O Hf O O O O O O Hf Ti O O O O Ti O O O Dy O O Dy O Ti Ti O O O Ti O O Ti", "tags": "10011101111111000001100011010111011110101011100001010001110100000111000122221112212121111111212211222121222122221112111221121212211122112211221211111111111111111111111", "positions_angstrom": [[4.826, 9.878, 11.852], [4.524, 10.298, 5.807], [1.972, 4.996, 6.353], [3.243, 10.396, 9.86], [1.599, 4.037, 10.332], [4.205, 2.634, 12.213], [3.104, 3.962, 6.923], [9.622, 6.354, 11.87], [5.862, 8.95, 11.032], [0.938, 8.487, 10.168], [8.19, 6.369, 12.663], [0.68, 8.802, 11.731], [3.194, 1.296, 12.169], [7.355, 2.768, 10.24], [4.598, 0.019, 7.445], [3.506, 0.895, 5.144], [0.924, 6.164, 6.818], [7.426, 4.479, 6.2], [9.435, 8.549, 8.517], [9.987, 4.791, 11.745], [7.396, 9.285, 11.385], [1.912, 10.171, 6.749], [0.801, 6.593, 8.387], [9.848, 1.529, 6.151], [0.217, 7.425, 12.489], [7.104, 5.241, 12.196], [3.828, 8.836, 5.583], [5.921, 3.24, 15.51], [4.62, 3.964, 6.256], [5.562, 5.351, 12.699], [3.621, 5.847, 10.772], [10.418, 7.569, 9.306], [3.237, 8.404, 8.102], [8.169, 1.196, 12.152], [7.023, 2.674, 18.686], [3.501, 6.881, 13.302], [3.339, 10.339, 11.48], [7.57, 10.186, 7.4], [5.705, 2.055, 12.262], [2.565, 8.672, 6.627], [9.982, 9.868, 11.95], [9.697, 3.078, 6.558], [7.214, 2.448, 11.837], [5.492, 7.479, 11.491], [4.455, 6.39, 12.07], [2.15, 1.126, 6.027], [9.974, 0.565, 7.464], [9.91, 5.659, 6.434], [6.497, 2.114, 6.787], [3.14, 4.472, 10.02], [7.138, 0.727, 6.217], [8.586, 10.393, 11.311], [8.919, 4.444, 6.906], [8.658, 4.427, 8.524], [4.135, 9.626, 8.73], [7.332, 4.184, 9.442], [5.502, 9.128, 9.457], [0.881, 3.963, 11.818], [6.092, 4.233, 8.402], [2.126, 9.452, 12.183], [2.488, 2.455, 6.923], [8.942, 10.105, 8.282], [6.124, 3.7, 6.859], [1.508, 7.546, 6.144], [8.492, 1.073, 5.372], [7.102, 5.308, 10.565], [8.786, 0.249, 9.751], [9.435, 6.828, 10.332], [3.309, 4.565, 8.388], [6.03, 0.002, 5.271], [0.724, 1.404, 5.294], [4.069, 3.342, 10.758], [3.635, 2.76, 22.038], [5.385, 3.876, 22.32], [0.139, 5.286, 21.838], [5.379, 5.247, 23.788], [2.039, 4.011, 20.212], [7.173, 8.192, 19.559], [0.162, 4.893, 19.562], [7.138, 1.293, 23.429], [7.136, 0.036, 21.847], [4.922, 1.298, 19.8], [1.884, 10.497, 23.801], [6.979, 0.989, 19.89], [7.133, 8.01, 22.03], [5.928, 6.502, 19.617], [3.804, 8.066, 18.975], [8.811, 3.174, 16.292], [0.171, 9.803, 16.412], [3.65, 10.057, 19.54], [1.994, 6.499, 17.157], [0.229, 3.131, 16.707], [3.624, 5.287, 21.838], [0.208, 1.076, 19.836], [8.889, 3.875, 22.322], [8.882, 5.25, 23.789], [2.307, 1.26, 19.664], [5.587, 9.306, 20.26], [8.891, 10.497, 23.799], [5.386, 10.498, 23.802], [5.383, 9.128, 22.329], [3.592, 2.805, 19.428], [3.632, 0.036, 21.845], [6.796, 4.896, 17.509], [0.138, 2.76, 22.04], [3.629, 6.538, 23.423], [1.886, 3.877, 22.326], [0.192, 8.179, 19.42], [0.137, 0.038, 21.841], [0.132, 8.012, 22.033], [5.389, 2.44, 23.849], [1.878, 7.69, 23.853], [8.846, 1.403, 20.316], [0.163, 2.767, 18.68], [7.348, 10.098, 18.567], [3.637, 1.291, 23.429], [5.186, 4.012, 20.207], [8.834, 4.168, 20.214], [0.653, 4.987, 17.53], [1.888, 2.44, 23.856], [5.384, 7.688, 23.851], [10.472, 10.188, 18.47], [3.696, 1.456, 15.289], [7.131, 6.54, 23.418], [1.588, 6.563, 19.542], [7.128, 5.286, 21.834], [3.699, 6.371, 19.889], [8.884, 9.128, 22.325], [0.138, 1.289, 23.429], [0.578, 1.247, 16.031], [1.797, 9.234, 20.257], [6.987, 4.668, 19.522], [7.14, 2.761, 22.035], [8.879, 7.69, 23.85], [1.292, 9.38, 14.826], [3.642, 5.614, 18.113], [1.882, 9.128, 22.326], [3.631, 8.011, 22.039], [3.812, 2.998, 17.503], [7.236, 7.794, 17.644], [1.882, 5.248, 23.8], [8.887, 2.441, 23.856], [8.927, 8.908, 20.282], [0.132, 6.542, 23.423], [7.106, 3.14, 16.854], [3.933, 5.138, 15.556], [9.462, 6.554, 19.344], [0.754, 2.542, 12.517], [3.374, 7.718, 16.214], [4.137, 3.248, 15.717], [7.603, 3.772, 12.677], [3.777, 10.35, 17.571], [6.319, 0.732, 16.427], [5.309, 6.765, 16.97], [1.706, 3.556, 15.269], [1.493, 6.376, 15.172], [1.815, 1.506, 14.1], [3.895, 9.594, 14.417], [2.455, 5.103, 14.331], [4.636, 10.476, 16.009], [5.762, 8.818, 15.964], [3.669, 3.372, 13.539], [8.828, 9.6, 15.872], [7.234, 9.575, 16.728], [1.765, 4.996, 12.694], [0.731, 8.048, 17.442], [2.797, 8.267, 14.554]]}, "structure_after_r2SCAN": {"cell_angstrom": [10.5, 10.5, 29.0], "elements": "O Si O O O Si Si Si Si O O Si O O O O Si O O O O O O Si O Si O O O O O Si O O O O Si O O Si O O Si O Si Si O O O Si Si Si Si O Si Si O Si O O O Si Si O O O O O O O O O O Hf O O O Hf Hf Hf O O O Hf O O O O Hf Hf Hf Hf O Hf Hf O O O O O Hf Hf O O O Hf Hf Hf O O O O O O O Hf O O O O O O O Hf O O Hf Hf Hf O O Hf O O O O Hf O O O O O O Hf Ti O O O O Ti O O O Dy O O Dy O Ti Ti O O O Ti O O Ti", "tags": "10011101111111000001100011010111011110101011100001010001110100000111000122221112212121111111212211222121222122221112111221121212211122112211221211111111111111111111111", "positions_angstrom": [[4.828, 9.83, 11.821], [4.524, 10.298, 5.807], [1.972, 4.996, 6.353], [3.243, 10.412, 9.847], [1.656, 4.039, 10.379], [4.281, 2.614, 12.177], [3.104, 3.962, 6.923], [9.663, 6.354, 11.894], [5.894, 8.945, 10.999], [0.959, 8.464, 10.176], [8.227, 6.353, 12.682], [0.713, 8.791, 11.737], [3.254, 1.293, 12.156], [7.383, 2.756, 10.227], [4.598, 0.019, 7.445], [3.506, 0.895, 5.144], [0.924, 6.164, 6.818], [7.426, 4.479, 6.2], [9.435, 8.549, 8.517], [10.061, 4.801, 11.799], [7.414, 9.309, 11.367], [1.912, 10.171, 6.749], [0.801, 6.593, 8.387], [9.848, 1.529, 6.151], [0.254, 7.426, 12.513], [7.153, 5.226, 12.191], [3.828, 8.836, 5.583], [6.213, 3.341, 15.515], [4.62, 3.964, 6.256], [5.615, 5.348, 12.694], [3.684, 5.834, 10.757], [10.421, 7.569, 9.311], [3.237, 8.404, 8.102], [8.241, 1.198, 12.157], [7.39, 2.812, 18.672], [3.614, 6.928, 13.256], [3.357, 10.336, 11.463], [7.57, 10.186, 7.4], [5.768, 2.01, 12.23], [2.565, 8.672, 6.627], [10.006, 9.844, 11.94], [9.697, 3.078, 6.558], [7.273, 2.433, 11.823], [5.586, 7.453, 11.433], [4.538, 6.393, 12.028], [2.15, 1.126, 6.027], [9.974, 0.565, 7.464], [9.91, 5.659, 6.434], [6.497, 2.114, 6.787], [3.184, 4.461, 10.018], [7.138, 0.727, 6.217], [8.623, 10.391, 11.305], [8.919, 4.444, 6.906], [8.658, 4.427, 8.524], [4.135, 9.626, 8.73], [7.338, 4.173, 9.434], [5.511, 9.129, 9.432], [0.964, 3.986, 11.877], [6.092, 4.233, 8.402], [2.156, 9.454, 12.174], [2.488, 2.455, 6.923], [8.942, 10.105, 8.282], [6.124, 3.7, 6.859], [1.508, 7.546, 6.144], [8.492, 1.073, 5.372], [7.139, 5.294, 10.565], [8.812, 0.256, 9.748], [9.459, 6.825, 10.357], [3.309, 4.565, 8.388], [6.03, 0.002, 5.271], [0.724, 1.404, 5.294], [4.134, 3.327, 10.727], [4.035, 2.899, 22.035], [5.785, 4.016, 22.316], [0.538, 5.426, 21.834], [5.779, 5.386, 23.785], [2.442, 4.156, 20.21], [7.56, 8.314, 19.542], [0.541, 5.004, 19.565], [7.538, 1.432, 23.426], [7.536, 0.176, 21.844], [5.305, 1.416, 19.761], [2.284, 10.636, 23.798], [7.364, 1.096, 19.852], [7.533, 8.15, 22.027], [6.324, 6.621, 19.647], [4.225, 8.159, 18.972], [9.108, 3.354, 16.265], [0.457, 9.884, 16.436], [4.04, 10.157, 19.518], [2.329, 6.583, 17.177], [0.502, 3.226, 16.732], [4.024, 5.426, 21.834], [0.586, 1.182, 19.837], [9.289, 4.014, 22.319], [9.282, 5.389, 23.786], [2.688, 1.379, 19.667], [5.992, 9.447, 20.252], [9.291, 10.637, 23.796], [5.786, 10.637, 23.799], [5.783, 9.267, 22.326], [3.968, 2.91, 19.424], [4.032, 0.175, 21.842], [7.134, 5.051, 17.516], [0.538, 2.899, 22.037], [4.029, 6.678, 23.42], [2.286, 4.017, 22.323], [0.578, 8.291, 19.429], [0.537, 0.177, 21.838], [0.532, 8.151, 22.03], [5.789, 2.579, 23.846], [2.278, 7.83, 23.849], [9.222, 1.517, 20.302], [0.53, 2.878, 18.707], [7.726, 10.215, 18.522], [4.037, 1.43, 23.426], [5.564, 4.147, 20.2], [9.217, 4.287, 20.217], [0.982, 5.082, 17.543], [2.288, 2.579, 23.853], [5.783, 7.827, 23.848], [10.843, 10.286, 18.486], [3.962, 1.515, 15.277], [7.53, 6.68, 23.415], [1.974, 6.678, 19.521], [7.528, 5.425, 21.83], [4.098, 6.46, 19.883], [9.284, 9.267, 22.322], [0.538, 1.428, 23.426], [0.816, 1.334, 16.088], [2.198, 9.344, 20.252], [7.37, 4.792, 19.528], [7.54, 2.9, 22.032], [9.279, 7.829, 23.847], [1.585, 9.486, 14.862], [4.022, 5.716, 18.103], [2.281, 9.267, 22.323], [4.031, 8.15, 22.036], [4.145, 3.083, 17.492], [7.547, 7.903, 17.636], [2.282, 5.387, 23.796], [9.287, 2.58, 23.853], [9.309, 9.036, 20.28], [0.532, 6.681, 23.42], [7.415, 3.329, 16.85], [4.15, 5.165, 15.513], [9.835, 6.676, 19.348], [0.858, 2.574, 12.593], [3.682, 7.775, 16.199], [4.422, 3.302, 15.696], [7.649, 3.756, 12.664], [4.082, 10.431, 17.552], [6.582, 0.779, 16.375], [5.642, 6.878, 16.955], [1.912, 3.618, 15.283], [1.747, 6.456, 15.207], [2.012, 1.599, 14.146], [4.171, 9.623, 14.386], [2.633, 5.158, 14.337], [4.918, 10.528, 15.968], [6.049, 8.874, 15.938], [3.786, 3.362, 13.514], [9.131, 9.665, 15.862], [7.523, 9.66, 16.691], [1.859, 5.026, 12.734], [1.059, 8.132, 17.449], [3.046, 8.328, 14.556]]}, "notes_on_the_results": {"known_limit": "Where our DFT code holds a lanthanide's 4f shell in the core, it uses pslibrary's PAW files with an added f projector. That projector was set by agreement with VASP, so a repeat in VASP isn't wholly independent. "}, "run_times": ["melt and quench of 2 cells with the learned potential PET-MAD, 64 runs (167 atoms): 2,048 to 5,146 s each on 4 vCPUs (AMD EPYC, Intel Xeon).", "r²SCAN relaxation in our DFT code, 127 runs (167 atoms): 100 to 1,174 s each on 16 vCPUs (AMD EPYC, Intel Xeon).", "HSE06 single point in our DFT code, 4 runs (167 atoms): 507 to 1,115 s each on 16 vCPUs (AMD EPYC, Intel Xeon)."]}